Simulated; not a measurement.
{"fragment": "CH2C(CH)OH", "formula": "C3H4O", "face": "Ru(10-11)", "about": "Part of a network of reactions for the thermal atomic layer deposition of Ru on itself. The slab was cut from the crystal at rev-vdW-DF2's lattice (a = 2.711, c = 4.276 Å), and is 6.5 Å thick, with its lowest 50% of atoms held. In rev-vdW-DF2 its surface energy is 10% above that of the lowest face that was tried, (0001). In rev-vdW-DF2's tests of this slab with Cl, CO and an adatom, a finer k-mesh than the energies' moved an energy of adsorption by up to 0.02 eV (1.0%), a wider cell (where the site was the same) by 0.008 eV (0.4%), and more held layers by 0.09 eV (4.8%), where the percentages are of those energies' mean size.", "method": "Plane-wave PAW DFT. rev-vdW-DF2 made the structures and vibrations, from starts that learned potentials proposed, and r²SCAN+rVV10, optB88-vdW and RPBE are single points on those structures. optB88-vdW is close kin to rev-vdW-DF2, so their agreement shows little, and RPBE has no dispersion, so it binds large fragments too weakly. A star marks what is adsorbed. Each fragment is alone in its cell on a clean face, where a film that grows is crowded and rough. Energies are electronic, with no zero-point energy unless they say so. The slab is Ru56, with its lowest 28 atoms held, in a cell of 0.93 nm² by 22.5 Å, with a dipole correction. Its k-mesh is 2×2 shifted for structures and 3×3 for energies, which are extrapolated from a Gaussian smearing of 0.2 eV. Each energy had a search for lower electronic states. rev-vdW-DF2's also tested for a magnet, and the other methods have spin only where it found one. Free molecules and solids were relaxed in rev-vdW-DF2 too, in cells and meshes of their own, and each method has one cutoff for them and the slab. Atoms count as bonded within 1.22 times the sum of their covalent radii plus 0.1 Å, and hollows of different stacking aren't told apart. Wavenumbers are with the slab held still, so by the reduced mass the stretch of a bond to one of its atoms is too low, by up to about half where that atom is much the lighter.", "search": "The learned potential PET-MAD relaxed 112 starts, which were made by docking it at random sites. It then tried 64 changes to the lowest. Another learned potential relaxed 144 more starts. DFT relaxed 5 of the proposed structures.", "known_errors": ["Against 9 binding energies of H, O and small molecules on Ru, Rh and Ir, derived from measurements, the mean absolute error was 0.33 eV (29% of the mean size) in rev-vdW-DF2, 0.49 (43%) in r²SCAN+rVV10, 0.33 (29%) in optB88-vdW and 0.29 (25%) in RPBE. In rev-vdW-DF2, all of them were too strong. RPBE's error is mostly that of NH₃ and two alkanes, which it binds too weakly or not at all. In rev-vdW-DF2, 7 differences between them of over 0.2 eV (0.61 on average) were 25% off, and 100% had the right sign. So rev-vdW-DF2 missed our pass mark (0.2 eV and 25%, with differences under 50% off and 85% right in sign). Trends between faces are barely tested. No measured case had a halogen, a precursor or a large ligand, or was on Mo or a compound.", "A random 75 early fragments were searched again, about three times as hard and from another seed. In rev-vdW-DF2 that found a state over 0.1 eV lower (3% of a mean formation energy) in 6 of them, by at most 0.8 eV. The larger ones among them had had about 50 to 65 starts on PET-MAD, where later ones have 112."], "first_starts_that_became_something_else_on_PET-MAD": {"CHC(CH)OH* + H*": 2, "cyclo[C(OH)CH2CH]*": 1}, "formation_energy_eV": {"reaction": "3 CH4(g) + H2O(g) → CH2C(CH)OH* + 5 H2(g)", "rev-vdW-DF2": 2.11, "r²SCAN+rVV10": 2.25, "optB88-vdW": 2.28, "RPBE": 3.65, "range": "1.54 eV, 60% of their mean size (0.17 eV without RPBE)", "signs": "agree"}, "in_rev-vdW-DF2": {"bonded": "C to 3 Ru; C to 1 Ru; C to 2 Ru; H to 1 Ru", "bonds_to_the_slab_Å": {"C1–Ru(s)": [2.05, 2.24, 2.31], "C3–Ru(s)": [2.21], "C4–Ru(s)": [2.23, 2.38], "H6–Ru(s)": [1.98]}, "own_bonds_Å": {"C1–H2": 1.13, "C1–C3": 1.43, "C3–C4": 1.46, "C4–H5": 1.1, "C4–H6": 1.15, "C3–O7": 1.36, "O7–H8": 0.98}, "bader_charge_e": -0.55, "bader_charges_e": {"C1": -0.38, "H2": 0.02, "C3": 0.47, "C4": -0.26, "H5": 0.06, "H6": 0.04, "O7": -1.06, "H8": 0.56}, "work_function_eV": {"clean": 5.2, "with_it": 4.62}, "d_band_centre_of_the_bonded_atoms_when_clean_eV": -1.38, "largest_move_of_a_slab_atom_Å": 0.08, "wavenumbers_cm-1": "102 122 175 233 290 345 406 482 555 588 616 686 852 990 1020 1063 1127 1254 1328 1384 2398 2692 2947 3613", "poses_and_their_eV_above_it_on_the_structures_mesh": [["C to 3 Ru; C to 1 Ru; C to 2 Ru; H to 1 Ru", 0.0], ["C to 2 Ru (×2); H to 1 Ru", 0.04], ["C to 3 Ru; C to 1 Ru; C to 2 Ru; H to 1 Ru", 0.08], ["C to 2 Ru; C to 1 Ru (×2)", 0.33]], "structure_Å": "C1 0.00 0.00 1.46; H2 0.26 0.94 2.02; C3 0.40 -1.20 2.13; C4 -0.09 -2.50 1.70; H5 0.31 -3.34 2.30; H6 -1.24 -2.57 1.72; O7 1.24 -1.21 3.20; H8 1.71 -0.36 3.26; Ru(s) -1.13 0.05 -0.26; Ru(s) 1.14 -1.32 0.05; Ru(s) 1.09 1.45 0.03; Ru(s) -1.14 -2.70 -0.26"}, "run_times": ["a search for a fragment's poses with the learned potential PET-MAD (64 atoms): 286 s on 16 vCPUs (AMD EPYC).", "relaxations with a learned potential, and not DFT (64 atoms): 14 s on one shared H100.", "rev-vdW-DF2 relaxation of a slab, 6 runs (56 to 64 atoms): 27 to 182 s each on 16 vCPUs (AMD EPYC, Intel Xeon).", "rev-vdW-DF2 single point on a slab, with a search for lower electronic states, 4 runs (56 to 64 atoms): 19 to 284 s each on 16 vCPUs (AMD EPYC).", "r²SCAN+rVV10 single point on a slab, with a search for lower electronic states, 2 runs (56 to 64 atoms): 134 to 184 s each on 16 vCPUs (AMD EPYC).", "optB88-vdW single point on a slab, with a search for lower electronic states, 2 runs (56 to 64 atoms): 45 to 106 s each on 16 vCPUs (AMD EPYC, Intel Xeon).", "RPBE single point on a slab, with a search for lower electronic states, 2 runs (56 to 64 atoms): 37 to 65 s each on 16 vCPUs (AMD EPYC, Intel Xeon).", "rev-vdW-DF2 force constants of an adsorbate by finite differences in the DFT code, 2 runs (64 atoms): 238 to 270 s each on 16 vCPUs (AMD EPYC)."]}